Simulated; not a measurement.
{"formula": "Cs2Ge2S5", "space_group": "C2/c", "property": "Bader charges", "method": {"name": "r²SCAN+rVV10, with Bader's analysis of the density", "program": "our DFT code", "known_error": "In our tests on over 100 crystals, our DFT code's and VASP's mean charges of an element differed by 0.01 e in the median, and by about 0.3 e at most, in perchlorates, where our DFT code's match a calculation with all the electrons."}, "notes": ["Sites are numbered by element in the order of the structure's list, and are given only where an element's atoms differ by 0.05 e or more.", "A Bader charge is not an oxidation state: in a salt it's usually smaller, and in an alloy it also counts how the atoms share the space.", "Our own script averages the atoms' charges, and gives any maximum of the density on a bond between two like atoms of a non-metal or metalloid to those atoms.", "The remaining notes are on the crystal's structure and ground state.", "The gap in r²SCAN+rVV10 is typically 20 to 30% too narrow, by our tests."], "structure": {"cell": {"a": 15.642, "b": 15.832, "c": 9.477, "beta": 107.64}, "sites": [["Cs", "8f", 0.1349, 0.0695, 0.1443], ["Cs", "8f", 0.1524, 0.3635, 0.376], ["Ge", "8f", 0.0648, 0.2044, 0.6227], ["Ge", "8f", 0.1069, 0.3693, 0.9009], ["S", "4e", 0, 0.5488, 0.25], ["S", "4e", 0, 0.8817, 0.25], ["S", "8f", 0.0438, 0.2832, 0.0298], ["S", "8f", 0.1149, 0.1307, 0.4778], ["S", "8f", 0.1721, 0.2858, 0.7687], ["S", "8f", 0.2065, 0.443, 0.0524]], "relaxed_in": "r²SCAN+rVV10", "starting_structure": "a measured one from the Crystallography Open Database"}, "values": {"mean_charges_e": {"Cs": 0.83, "Ge": 1.42, "S": -0.9}, "charges_of_unlike_sites_e": {"S1": -0.83, "S2": -0.85, "S3": -0.87, "S4": -1.0, "S5": -0.83, "S6": -0.97}, "mean_basin_volumes_Å3": {"Cs": 38.6, "Ge": 12.9, "S": 35.2}}, "ground_state": {"method": "r²SCAN+rVV10", "program": "our DFT code", "energy_above_hull_meV_per_atom": 0, "magnetic_order": "none"}, "run_times": {"this_property": ["Our DFT code, r²SCAN+rVV10 single point with Bader charges (36 atoms, 36 k-points): 42 s on 16 vCPUs (AMD EPYC)."]}}